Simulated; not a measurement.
{"formula": "Sc6Fe2Bi", "space_group": "Immm", "property": "Bader charges", "method": {"name": "r²SCAN, with Bader's analysis of the density", "program": "our DFT code", "known_error": "In our tests on over 100 crystals, our DFT code's and VASP's mean charges of an element differed by 0.01 e in the median, and by about 0.3 e at most, in perchlorates, where our DFT code's match a calculation with all the electrons."}, "notes": ["Sites are numbered by element in the order of the structure's list, and are given only where an element's atoms differ by 0.05 e or more.", "A Bader charge is not an oxidation state: in a salt it's usually smaller, and in an alloy it also counts how the atoms share the space.", "Our own script averages the atoms' charges, and gives any maximum of the density on a bond between two like atoms of a non-metal or metalloid to those atoms.", "Electrons between the atoms, as in an electride, count as an atom's unless the density has a maximum there.", "The values leave out spin–orbit coupling.", "The remaining notes are on the crystal's structure and ground state.", "r²SCAN puts the magnetic metals Cr, Fe and Co too low in energy beside many of their compounds, so one that has been made can seem unstable, most of all where that element is among its competing phases.", "r²SCAN can give a metal moments that are too large, or that the real one lacks, and can choose the wrong order."], "caution": "The crystal's structure or ground state is in some doubt; see the notes after the results.", "values": {"mean_charges_e": {"Sc": 1.1, "Fe": -2.27, "Bi": -2.06}, "charges_of_unlike_sites_e": {"Sc1": 1.19, "Sc2": 0.91, "Sc3": 1.21, "Fe1": -2.04, "Fe2": -2.49, "Bi1": -2.01, "Bi2": -2.11}, "mean_basin_volumes_Å3": {"Sc": 15.7, "Fe": 28.0, "Bi": 42.4}}, "structure": {"cell": {"a": 8.98, "b": 9.089, "c": 9.448}, "sites": [["Sc", "8l", 0, 0.2008, 0.1876], ["Sc", "8m", 0.2768, 0, 0.2377], ["Sc", "8n", 0.3126, 0.2837, 0], ["Fe", "4e", 0.1211, 0, 0], ["Fe", "4i", 0, 0, 0.3864], ["Bi", "2b", 0, 0.5, 0.5], ["Bi", "2d", 0.5, 0, 0.5]], "relaxed_in": "r²SCAN", "starting_structure": "a calculated one from the Alexandria database"}, "ground_state": {"method": "r²SCAN", "program": "our DFT code", "energy_above_hull_meV_per_atom": 73, "magnetic_order": "ferromagnetic", "kind_of_order_is_decided_in_this_method": false}, "notes_on_the_results": {"notes": ["The remaining notes are on the crystal's structure and ground state.", "The magnetic order is undecided, since the lowest states are too close to rank with confidence."]}, "run_times": {"this_property": ["Our DFT code, r²SCAN single point with Bader charges (18 atoms, 256 k-points, spin-polarised): 3.2 min on 16 vCPUs (AMD EPYC)."]}}